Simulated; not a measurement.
{"formula": "Ag3SbSe4", "space_group": "I-42m", "property": "Raman spectrum", "method": {"name": "harmonic modes at Γ, from force constants by displacements in r²SCAN+rVV10", "program": "The DFT code, with our own scripts for the modes and their symmetries", "known_error": "In our tests on 8 metals, half of 23 measured Raman lines were met within 2.1%, but three were 13 to 15% off."}, "notes": ["Only a few kinds of bond are examined in naming a mode's motion, so it may also stretch others.", "The lines' areas aren't calculated.", "A negative frequency is an imaginary one.", "The k-points can move a metal's low modes far: in our tests a denser mesh raised one by half in one metal, and made a large imaginary one real in another.", "The values leave out spin–orbit coupling.", "The remaining notes are on the crystal's structure and ground state.", "r²SCAN+rVV10 puts Cu's and Ag's filled d levels too high, so such a compound's gap is typically 0.6 to 1.1 eV too narrow, and can close."], "caution": "Some of these results are doubtful; see the notes after them.", "values": {"lines_allowed_by_symmetry": 14, "strongest_line_cm-1": null, "strongest_line_percent_of_area": null, "strongest_line_efficiency_1e-9_per_cm_per_sr": null, "total_efficiency_1e-9_per_cm_per_sr": null, "lines": [{"frequency_cm-1": -17, "symmetry": "E", "kinetic_energy_and_motion": "Ag 69%, Se 30%"}, {"frequency_cm-1": 25, "symmetry": "B1", "kinetic_energy_and_motion": "Ag 76%, Se 24%"}, {"frequency_cm-1": 49, "symmetry": "E", "kinetic_energy_and_motion": "Ag 55%, Se 24%, Sb 21%"}, {"frequency_cm-1": 53, "symmetry": "B2", "kinetic_energy_and_motion": "Ag 62%, Sb 19%, Se 18%"}, {"frequency_cm-1": 104, "symmetry": "E", "kinetic_energy_and_motion": "Ag 76%; stretches Ag–Se"}, {"frequency_cm-1": 112, "symmetry": "B2", "kinetic_energy_and_motion": "Ag 71%"}, {"frequency_cm-1": 143, "symmetry": "B2", "kinetic_energy_and_motion": "Se 74%, Ag 24%; stretches Ag–Se"}, {"frequency_cm-1": 149, "symmetry": "A1", "kinetic_energy_and_motion": "Se 100%; stretches Ag–Se"}, {"frequency_cm-1": 150, "symmetry": "E", "kinetic_energy_and_motion": "Se 68%, Ag 28%; stretches Ag–Se"}, {"frequency_cm-1": 156, "symmetry": "E", "kinetic_energy_and_motion": "Se 70%, Ag 30%; stretches Ag–Se"}, {"frequency_cm-1": 180, "symmetry": "B1", "kinetic_energy_and_motion": "Se 76%, Ag 24%; stretches Ag–Se"}, {"frequency_cm-1": 185, "symmetry": "A1", "kinetic_energy_and_motion": "Se 100%; stretches Sb–Se"}, {"frequency_cm-1": 223, "symmetry": "E", "kinetic_energy_and_motion": "Se 54%, Sb 46%; stretches Sb–Se"}, {"frequency_cm-1": 228, "symmetry": "B2", "kinetic_energy_and_motion": "Se 52%, Sb 48%; stretches Sb–Se"}], "optical_modes_by_where_symmetry_allows_them": {"Raman": "2A1 + 2B1", "Raman and infrared": "4B2 + 6E", "neither Raman nor infrared": "A2"}}, "structure": {"cell": {"a": 6.04, "c": 11.898}, "sites": [["Ag", "2a", 0, 0, 0], ["Ag", "4d", 0, 0.5, 0.25], ["Sb", "2b", 0, 0, 0.5], ["Se", "8i", 0.2414, 0.2414, 0.3765]], "relaxed_in": "r²SCAN+rVV10", "starting_structure": "a calculated one from the Alexandria database"}, "ground_state": {"method": "r²SCAN+rVV10", "program": "dft", "energy_above_hull_meV_per_atom": 52, "magnetic_order": "none"}, "notes_on_the_results": {"notes": ["In r²SCAN+rVV10 the crystal has no gap, so any laser would be in resonance.", "The lowest frequency is too near zero to tell whether the crystal would distort, since for such a vibration a real one under 20 cm⁻¹ can't be told from an imaginary one.", "Its harmonic spectrum, by frozen waves, has a mode of 17i cm⁻¹ at Γ, so the crystal may distort at 0 K, and all of this is for the undistorted structure."]}, "run_times": {"this_property": ["r²SCAN+rVV10 finite-difference Γ-point phonons with their ground state (8 atoms, 432 k-points): 5.1 min on 16 vCPUs (AMD EPYC)."]}}